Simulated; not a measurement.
{"formula": "InAl4Sb5", "space_group": "Imm2", "property": "point defect", "of": {"defect": "Pm on In's site"}, "method": {"name": "HSE06 supercell at one k-point, with the atoms held where r²SCAN+rVV10 left them after a search in PBEsol, and corrected for its size, with the 4f electrons of Pm held in the core, as many as Pm³⁺ has", "program": "VASP 6.6.1, with our DFT code for the band gap and the permittivities, and pydefect 0.10.1 for the correction", "known_error": "This sort of defect wasn't checked systematically, but donors' levels deeper than 0.1 eV were 0.3 eV from measured ones on average, and anion vacancies' 0.5 eV; any level at which the 4f shell of Pm gains or loses an electron is missing, and so is any charge that needs one."}, "notes": ["Charges from +2 to −4 were calculated, in a supercell of 50 atoms whose images lie 10.8 Å apart. There, at one mean-value k-point, away from Γ, VASP relaxed 25 defect structures with PBEsol, and then, with r²SCAN+rVV10, the best at each charge that the defect held. A relaxation stops, often at its first step in the second functional, once it is predicted to gain under 4 meV more in the first or 8 meV in the second, and that gain is counted. One that runs out of steps may have up to 50 meV left. The size correction (after Kumagai and Oba) uses a static permittivity of 12.3.", "The 4f electrons of Pm are held in the core, so any band edge, level or trapping that they would bring is left out.", "The remaining notes are on the crystal's structure and ground state.", "The gap in r²SCAN+rVV10 is typically 20 to 30% too narrow, by our tests.", "With spin–orbit coupling a gap in r²SCAN+rVV10 is usually too narrow, so it needn't be nearer the real one than the gap without."], "caution": "Some of these results are doubtful; see the notes after them.", "values": {"host_band_gap_eV": 1.6, "stable_charges": [0, -1], "transition_levels": [{"charges": "0/-1", "above_valence_band_eV": 1.58, "below_conduction_band_eV": 0.03}]}, "structure": {"cell": {"a": 4.401, "b": 22.021, "c": 6.23}, "sites": [["In", "2a", 0, 0, 0], ["Al", "4d", 0, 0.2021, 0.0005], ["Al", "4d", 0, 0.3975, 0.9989], ["Sb", "2b", 0, 0.5, 0.2244], ["Sb", "4d", 0, 0.1053, 0.2564], ["Sb", "4d", 0, 0.3, 0.2548]], "relaxed_in": "r²SCAN+rVV10", "starting_structure": "a calculated one, made by putting other elements into a structure from the Materials Project or the Crystallography Open Database and relaxing it with the learned potential PET-OMat"}, "ground_state": {"method": "r²SCAN+rVV10", "program": "our DFT code", "energy_above_hull_meV_per_atom": 3, "magnetic_order": "none"}, "notes_on_the_results": {"notes": ["VASP then ran HSE06 on four of the defect's structures and on the perfect cell, with the atoms held. Those are the states that were stable in r²SCAN or might become so, and the hybrid hasn't tested any other charge. The valence-band top is the perfect cell's highest level, moved by r²SCAN's step from its k-point to the true top, and the gap of 1.6 eV is HSE06's by our DFT code. These values leave out spin–orbit coupling, which narrows the ground state's gap by 0.18 eV.", "As the Fermi level rises through the gap, the defect's charge goes from 0 to −1. (0/−1) lies 1.58 eV above the valence-band top and 0.03 eV below the conduction-band bottom. No positive state was found to be stable in the gap (though the crossing (+1/0) lies only 0.10 eV inside the valence band).", "Counting from the valence-band top, the study from r²SCAN+rVV10's energies, in the same gap, has (0/−1) at 1.46 eV.", "At a charge of 0, it has 4 Sb at 2.98 to 3.60 Å, 1 In at 3.33 Å and 2 Al at 3.35 Å, where In had 4 Sb at 2.80 Å (of which 1 Sb is now 3.87 Å away), and lies 1.7 Å off the site. At a charge of −1, with one unpaired electron and 47% of the atoms' spin on one Pm, it has 1 In at 3.03 Å, 6 Sb at 3.05 to 3.42 Å and 2 Al at 3.13 Å, where In had 4 Sb at 2.80 Å (of which 1 Sb is now 4.53 Å away), and lies 2.3 Å off the site.", "At a charge of −1 it has moved so far that it is really an interstitial beside a vacancy. An electron that might trap itself beside it wasn't sought. Only the nearest neighbours are listed, so longer bonds may be left out.", "The level (0/−1) lies so near the conduction-band bottom that the charge −1 may not be stable."]}, "run_times": {"this_property": ["Our DFT code, r²SCAN single point, 2 runs (10 atoms): 10 s (25 k-points) and 25 s (120 k-points) on 4 vCPUs (Intel Xeon).", "Our DFT code, r²SCAN single point with band energies, 5 runs (10 atoms): from 6 s (25 k-points, bands at 7 k-points) to 62 s (25 k-points, bands at 63 k-points) on 4 vCPUs, summing to 1.8 min.", "Our DFT code, HSE06 single point with band energies (10 atoms, 64 k-points, bands at 3 k-points): 3.0 min on 16 vCPUs (AMD EPYC).", "Our DFT code, r²SCAN DFPT Γ-point phonons, permittivity and Born charges with their ground state (10 atoms, 80 k-points, 280-point k-mesh for the density and further k-points of its own for the field's response): 2.2 min on 16 vCPUs (AMD EPYC).", "pydefect, finite-size charge corrections, 31 runs: 2 to 4 s each on 4 vCPUs, summing to 79 s.", "Its runs, timed or not, include those on the perfect crystal, and the semilocal search for the defect's structures."]}}